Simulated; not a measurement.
{"formula": "Sr2MgBiSb", "space_group": "Cmc2_1", "property": "band gap under pressure", "method": {"name": "r²SCAN+rVV10, from cells of slightly less and more volume with the shape and atoms relaxed, at 0 K", "program": "dft", "known_error": "In our tests of r²SCAN on nine mostly stiff crystals without moments, the gap's dE/d ln V was on average 1.0 eV from the measured one and its dE/dP 7 meV per GPa, though a soft crystal's error per GPa can be many times that."}, "notes": ["The slopes leave out spin–orbit coupling, which can change them.", "The remaining notes are on the crystal's structure and ground state.", "Without spin–orbit coupling, the gap in r²SCAN+rVV10 of a compound of Pb, Bi or Po can be far wider than the real one, as it is in PbTe and Bi₂Te₃.", "With spin–orbit coupling a gap in r²SCAN+rVV10 is usually too narrow, so it needn't be nearer the real one than the gap without."], "caution": "Some of these results are doubtful; see the notes after them.", "values": {"gap_slope_with_pressure_meV_per_GPa": -171, "gap_slope_with_log_volume_eV": 5.06, "least_direct_gap_slope_with_log_volume_eV": null, "hydrostatic_bulk_modulus_GPa": 29.7}, "structure": {"cell": {"a": 4.822, "b": 18.128, "c": 7.845}, "sites": [["Sr", "4a", 0, 0.0262, 0], ["Sr", "4a", 0, 0.1993, 0.3149], ["Mg", "4a", 0, 0.4051, 0.1557], ["Bi", "4a", 0, 0.173, 0.7501], ["Sb", "4a", 0, 0.4371, 0.7875]], "relaxed_in": "r²SCAN+rVV10", "starting_structure": "a calculated one from the Open Quantum Materials Database"}, "ground_state": {"method": "r²SCAN+rVV10", "program": "dft", "energy_above_hull_meV_per_atom": 0, "band_gap_eV": 1.01, "band_gap_with_spin_orbit_eV": 0.67, "magnetic_order": "none"}, "notes_on_the_results": {"notes": ["With 2% less and more volume (steps of 0.02 in ln V), and the shape and atoms relaxed, the pressure changes by +0.61 and −0.58 GPa, which is a bulk modulus of 29.7 GPa. Each 1% of volume changes a by 0.10%, b by 0.18% and c by 0.72%.", "The r²SCAN+rVV10 gap changes by −102 meV when squeezed and by +101 meV when stretched, so dE/d ln V is 5.06 eV and dE/dP is −170.7 meV per GPa.", "The least direct gap changes by −28 meV when squeezed and by +14 meV when stretched. Those make no single slope. The squeezed side alone gives a dE/d ln V of 1.42 eV and the stretched side 0.68, and neither counts as a result."]}, "run_times": {"this_property": ["r²SCAN+rVV10 relaxation in a fixed cell, 8 runs (10 atoms, 144 k-points): from 12 s (3 steps) to 37 s (4 steps) on 16 vCPUs, summing to 3.1 min.", "r²SCAN+rVV10 single point with band energies (10 atoms, 80 k-points, bands at 30 k-points): 5 s on 16 vCPUs (AMD EPYC).", "r²SCAN+rVV10 single point with band energies, 2 runs (10 atoms, 36 k-points, bands at 17 k-points): 32 to 33 s each on 4 vCPUs (Intel Xeon).", "Together these used 56 vCPU-minutes."]}}